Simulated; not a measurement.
{"formula": "Gd4Au2O9", "space_group": "Pbcn", "property": "relaxed structure and formation energy", "method": {"name": "r²SCAN", "program": "our DFT code", "known_error": "On oxides and halides in our tests, it missed measured formation enthalpies by 0.07 eV per atom and volumes by 1% on average. Its competing phases and elements may have used any of our builds. Put on one zero, their energies agreed within 0.13 meV per atom in nine of ten, but about one magnetic run in fifty ended in another state."}, "notes": ["A learned potential took the relaxation's first steps, and DFT finished it. No distortion of lower symmetry was looked for, except any that an order of spins or orbitals brings, so the crystal may be unstable against one.", "The values with spin–orbit coupling rest on a further run, with no atom moved and the spins started along c. All the others leave it out. In our tests on six compounds, our DFT code and VASP differed by 0.01 eV per atom on average in the coupling's effect on the formation energy.", "The hull is built from a list of measured and predicted phases of these elements, in the same method. Most of those were relaxed by a learned potential and then loosely by DFT, which in a few left the potential's cell as it was.", "In our tests the cohesive energies of 22 transition metals missed by 0.4 eV per atom on average, and a compound carries its elements' errors in proportion.", "A label such as Gd1 counts that element's sites, in the structure's order.", "The measured crystal that matches it was made under high pressure, and may be only metastable at normal pressure.", "The formation energy is relative to ferromagnetic hcp Gd, fcc Au and O₂ molecules.", "Our list of phases has no other structure of this formula, so none was compared.", "The gap in r²SCAN is typically 20 to 30% too narrow, by our tests.", "r²SCAN can choose the wrong magnetic order, or give one to a crystal that really has none."], "structure": {"cell": {"a": 11.771, "b": 5.966, "c": 11.775}, "sites": [["Gd", "8d", 0.011, 0.2411, 0.0904], ["Gd", "8d", 0.1589, 0.1974, 0.764], ["Au", "8d", 0.2283, 0.4192, 0.5107], ["O", "4c", 0, 0.0228, 0.25], ["O", "8d", 0.0758, 0.3873, 0.5886], ["O", "8d", 0.1143, 0.0631, 0.9458], ["O", "8d", 0.1629, 0.4385, 0.3507], ["O", "8d", 0.1972, 0.1268, 0.1594]], "relaxed_in": "r²SCAN", "before_relaxation": {"source": "a measured one from the Crystallography Open Database", "space_group": "Pbcn", "cell": {"a": 11.922, "b": 6.124, "c": 11.917}, "sites": [["Gd", "8d", 0.0107, 0.2421, 0.0898], ["Gd", "8d", 0.1591, 0.1988, 0.764], ["Au", "8d", 0.2288, 0.42, 0.5111], ["O", "4c", 0, 0.024, 0.25], ["O", "8d", 0.0795, 0.388, 0.5877], ["O", "8d", 0.1168, 0.058, 0.9461], ["O", "8d", 0.1643, 0.44, 0.3537], ["O", "8d", 0.1972, 0.123, 0.1584]]}}, "values": {"formation_energy_eV_per_atom": -2.614, "energy_above_hull_meV_per_atom": 1, "cohesive_energy_eV_per_atom": 5.85, "band_gap_eV": 2.48, "gap_is_direct": true, "least_direct_gap_eV": 2.48, "density_g_per_cm3": 9.37, "volume_Å3_per_atom": 13.78, "magnetic_order": "antiferromagnetic", "kind_of_order_is_decided_in_this_method": true, "net_moment_μB_per_formula_unit": 0.0, "formation_energy_with_spin_orbit_eV_per_atom": -2.627, "band_gap_with_spin_orbit_eV": 2.42, "dimensions_of_bonding": 3, "is_polar": false, "nearest_neighbours_Å": {"Au–O": 1.98, "Gd–O": 2.29}, "neighbours": {"Gd1 and Gd2": "7 O at 2.29 to 2.55 Å", "Au": "4 O at 1.98 to 2.04 Å [AuO₄ square, angles 86 to 95°]", "O1": "4 Gd at 2.29 Å", "O2, O3, O4 and O5": "1 Au at 1.98 to 2.04 Å and 3 Gd at 2.34 to 2.55 Å"}, "shortest_distances_of_other_pairs_Å": {"Au–Au": 3.03, "Gd–Au": 3.24, "Gd–Gd": 3.59}, "lowest_mixture_of_other_formulas": [{"formula": "Gd3AuO6", "space_group": "P-1", "share_of_atoms": 0.667, "formation_energy_eV_per_atom": -2.904, "structure_is_from": "the Materials Project"}, {"formula": "GdAuO3", "space_group": "Pbcm", "share_of_atoms": 0.333, "formation_energy_eV_per_atom": -2.036, "structure_is_by_analogy": true}], "energy_above_that_mixture_meV_per_atom": 1}, "measured": ["Measured at an unlisted temperature: a = 11.922 Å, b = 6.124 Å and c = 11.917 Å (Zeitschrift für Naturforschung B 51, 811, 1996; COD 7209407). That crystal was made under high pressure. The relaxed volume is 5.0% smaller. In the measured cell, the relaxed fractional coordinates put every atom within 0.05 Å of its measured place.", "Measured: volume 14.50 Å³/atom (diffraction)."], "notes_on_the_results": {"notes": ["Through its 7 O, each Gd shares edges with 4 Gd and 2 Au, and corners with 7 Gd and 2 Au. Through its 4 O, Au shares edges with 4 Gd, and corners with 4 Gd.", "The relaxed crystal is itself among the listed phases, one from the Materials Project, and the Materials Project or the COD lists a sample in its space group.", "The band gap is direct, at Γ. The valence bands are as high at a point near k = (0, 0.17, 0), to within 0.01 eV. Here k is in the reciprocal axes of the conventional cell."]}, "run_times": {"relaxation_and_ground_state": ["The learned potential PET-OMat, first guess at the structure, which DFT may not use (60 atoms): 11 s on 4 vCPUs (AMD EPYC).", "Our DFT code, r²SCAN single point, 89 runs (spin-polarised): from 20 s (60 atoms, 12 k-points, light settings) to 4.9 min (60 atoms, 60 k-points) on 16 vCPUs, summing to 83 min.", "Our DFT code, r²SCAN relaxation (60 atoms, 12 k-points, spin-polarised, 5 steps): 1.8 min on 16 vCPUs (Intel Xeon).", "Our DFT code, r²SCAN single point with band energies, 4 runs (60 atoms, spin-polarised): from 68 s (8 k-points, bands at 13 k-points) to 5.1 min (60 k-points, bands at 51 k-points) on 16 vCPUs, summing to 11 min.", "Our DFT code, r²SCAN+SOC single point with band energies (60 atoms, 8 k-points, bands at 13 k-points): 5.8 min on 16 vCPUs (Intel Xeon).", "Together these used 27 vCPU-hours."]}}